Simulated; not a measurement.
{"formula": "V6PtGa", "space_group": "Pm-3", "property": "relaxed structure and formation energy", "method": {"name": "r²SCAN", "program": "dft", "known_error": "On magnetic metals in our tests, it missed measured formation enthalpies by 0.08 eV per atom and volumes by 2% on average. Its competing phases and elements may have used one too. Put on one zero, their energies agreed within 0.13 meV per atom in nine of ten, but about one magnetic run in fifty ended in another state."}, "notes": ["A learned potential took the relaxation's first steps, and DFT finished it. No distortion of lower symmetry was looked for, except any that an order of spins or orbitals brings, so the crystal may be unstable against one.", "The values with spin–orbit coupling rest on a further run, with no atom moved and the spins started along c. All the others leave it out.", "The hull is built from a list of measured and predicted phases of these elements, in the same method. Most of those were relaxed by a learned potential and then loosely by DFT, which in a few left the potential's cell as it was.", "In our tests the cohesive energies of 22 transition metals missed by 0.4 eV per atom on average, and a compound carries its elements' errors in proportion.", "The states at the Fermi level are averaged over about 0.1 eV.", "The formation energy is relative to bcc V, fcc Pt and α-Ga.", "Our list of phases has no other structure of this formula, so none was compared."], "caution": "Some of these results are doubtful; see the notes after them.", "values": {"formation_energy_eV_per_atom": -0.377, "energy_above_hull_meV_per_atom": 9, "cohesive_energy_eV_per_atom": 4.95, "band_gap_eV": 0.0, "states_at_fermi_level_per_eV_per_atom": 0.91, "unenhanced_sommerfeld_coefficient_mJ_per_K2_per_mol_of_atoms": 2.15, "density_g_per_cm3": 8.67, "volume_Å3_per_atom": 13.66, "magnetic_order": "antiferromagnetic", "kind_of_order_is_decided_in_this_method": false, "net_moment_μB_per_formula_unit": 0.0, "formation_energy_with_spin_orbit_eV_per_atom": -0.385, "band_gap_with_spin_orbit_eV": 0.0, "states_at_fermi_level_with_spin_orbit_per_eV_per_atom": 0.91, "dimensions_of_bonding": 3, "is_polar": false, "nearest_neighbours_Å": {"V–V": 2.37, "V–Pt": 2.67, "V–Ga": 2.68}, "neighbours": {"V": "10 V (1 at 2.37, 1 at 2.41 and 8 at 2.93 Å), 2 Pt at 2.67 Å and 2 Ga at 2.68 Å", "Pt": "12 V at 2.67 Å [icosahedron]", "Ga": "12 V at 2.68 Å [icosahedron]"}, "lowest_mixture_of_other_formulas": [{"formula": "V12Pt3Ga", "space_group": "Pmmm", "share_of_atoms": 0.667, "formation_energy_eV_per_atom": -0.441, "structure_is_by_analogy": true}, {"formula": "V3Ga", "space_group": "Fm-3m", "share_of_atoms": 0.333, "formation_energy_eV_per_atom": -0.278, "structure_is_from": "our own calculations"}], "energy_above_that_mixture_meV_per_atom": 9}, "structure": {"cell": {"a": 4.781}, "sites": [["V", "6f", 0.2484, 0, 0.5], ["Pt", "1a", 0, 0, 0], ["Ga", "1b", 0.5, 0.5, 0.5]], "relaxed_in": "r²SCAN", "before_relaxation": {"source": "a calculated one from the Open Quantum Materials Database", "space_group": "Pm-3", "cell": {"a": 4.775}, "sites": [["V", "6f", 0.2496, 0, 0.5], ["Pt", "1a", 0, 0, 0], ["Ga", "1b", 0.5, 0.5, 0.5]]}}, "notes_on_the_results": {"notes": ["The relaxed crystal is itself among the listed phases, one from OQMD.", "The magnetic order is undecided, since the lowest states are too close to rank with confidence. DFT often gives a metal weak moments that the real one lacks, so this one's may not be real.", "In its magnetic order, a distortion strains the crystal by up to 0.2%, which is averaged out in the structure that is given."]}, "run_times": {"relaxation_and_ground_state": ["The learned potential PET-OMat, first guess at the structure, which DFT may not use (8 atoms): 12 s on 4 vCPUs (AMD EPYC).", "r²SCAN single point, 9 runs (8 atoms): from 7 s (864 k-points) to 43 s (432 k-points, spin-polarised, light settings) on 4 vCPUs (AMD EPYC), summing to 3.0 min.", "r²SCAN single point, 5 runs (spin-polarised): from 11 s (16 atoms, 6×6×6 k-mesh, light settings) to 34 s (16 atoms, 216 k-points, light settings) on 16 vCPUs (AMD EPYC), summing to 1.9 min.", "r²SCAN relaxation, 2 runs (8 atoms, 432 k-points, 5 steps): 12 to 14 s each on 4 vCPUs (AMD EPYC).", "r²SCAN relaxation (8 atoms, 432 k-points, spin-polarised, 5 steps): 22 s on 16 vCPUs (AMD EPYC).", "r²SCAN single point with band energies (8 atoms, 864 k-points, bands at 342 k-points, spin-polarised): 39 s on 16 vCPUs (AMD EPYC).", "r²SCAN single point with density of states (8 atoms, 6×6×6 k-mesh, 12×12×12 k-mesh for the density of states, spin-polarised): 19 s on 16 vCPUs (AMD EPYC).", "r²SCAN+SOC single point with density of states (8 atoms, 6×6×6 k-mesh, 12×12×12 k-mesh for the density of states): 9.7 min on 16 vCPUs (AMD EPYC).", "Together these used 3.7 vCPU-hours."]}}